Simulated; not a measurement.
{"formula": "HfPd6Sb", "space_group": "P4/mmm", "property": "orbital make-up of the electronic states", "method": {"name": "r²SCAN, with Löwdin's projections of the states", "program": "our DFT code", "known_error": "In our tests on 61 crystals, our DFT code and VASP agreed within 0.05 eV on a centre and 1 point on a share nine times in ten, but another choice of orbitals often changes a share by 10 to 60% of itself, and typically moves a centre by 0.1 eV, or by 0.3 for an early metal's d and 0.7 for a metal's p."}, "notes": ["Our DFT code projects the states on free atoms' orbitals, made orthogonal by Löwdin's method, and our own script averages over energy, so counts and shares are approximate.", "A shell's centre is the mean energy of the middle 80% of its filled states, over all its element's atoms, and its marks are the means around their 10% and 90% points. Its count includes its share of the bonds, so a formally empty shell has one too.", "Energies are from the Fermi level, and states are counted down to −12 eV, or −17 for Hf 5d, Sb 5s and Sb 5p. A shell may have gaps between its marks, so its centre is a mean and needn't be a level. Weight in a distant band can pull a mark far out, and the centre too.", "Densities of states are of both spins, and are converged to about 5%, except beside narrow peaks and in dips. Those at the Fermi level are averaged over about 0.1 eV, so beside a steep edge they take in its tail.", "The rest of the states lies in shells that aren't named, such as most elements' outer s, or in no orbital, as between the atoms. Most metals' empty p shells aren't projected on, so their neighbours' counts and shares take in part of that weight.", "These states are calculated without spin–orbit coupling, which would split Hf 5d and Sb 5p."], "structure": {"cell": {"a": 5.676, "c": 3.979}, "sites": [["Hf", "1a", 0, 0, 0], ["Pd", "2f", 0, 0.5, 0], ["Pd", "4k", 0.2445, 0.2445, 0.5], ["Sb", "1c", 0.5, 0.5, 0]], "relaxed_in": "r²SCAN", "starting_structure": "a calculated one from the Alexandria database"}, "values": {"filled_shells": {"Hf 5d": {"electrons_per_atom": 2.7, "centre_eV": -3.49, "lower_mark_eV": -5.5, "upper_mark_eV": -1.1}, "Pd 4d": {"electrons_per_atom": 9.3, "centre_eV": -3.27, "lower_mark_eV": -5.2, "upper_mark_eV": -1.4}, "Sb 5s": {"electrons_per_atom": 1.6, "centre_eV": -10.15, "lower_mark_eV": -11.5, "upper_mark_eV": -2.3}, "Sb 5p": {"electrons_per_atom": 3.2, "centre_eV": -4.73, "lower_mark_eV": -6.6, "upper_mark_eV": -0.7}}, "states_at_the_fermi_level_per_eV_per_atom": 0.47, "mean_states_per_eV_per_atom_in_ranges_from_the_fermi_level": {"−1.5 to 0 eV": 0.6, "−0.3 to 0 eV": 0.35, "0 to 0.3 eV": 0.48, "0 to 1.5 eV": 0.41}, "shares_at_the_fermi_level_percent": {"Pd 4d": 50, "Sb 5p": 27, "Hf 5d": 11, "Sb 5s": 1, "the rest": 11}, "states_at_the_fermi_level_per_eV_per_atom_of_its_element": {"Hf 5d": 0.43, "Pd 4d": 0.32, "Sb 5s": 0.024, "Sb 5p": 1.01}}, "ground_state": {"method": "r²SCAN", "program": "our DFT code", "energy_above_hull_meV_per_atom": 45, "magnetic_order": "none"}, "notes_on_the_results": {"notes": ["Within 1.5 eV of the Fermi level the density of states, per eV and atom and averaged over about 0.1 eV, is highest (1.10) at −1.00 eV. Within 1.5 eV of the Fermi level it is lowest (0.23) at −0.40 eV."]}, "run_times": {"this_property": ["Our DFT code, r²SCAN single point with density of states (8 atoms, 324 k-points, 2,448-point k-mesh for the density of states): 21 s on 16 vCPUs (AMD EPYC)."]}}